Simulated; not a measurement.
{"formula": "Sb4Se3S3", "space_group": "Pmc2_1", "property": "orbital make-up of the electronic states", "method": {"name": "r²SCAN+rVV10, with Löwdin's projections of the states", "program": "our DFT code", "known_error": "In our tests on 61 crystals, our DFT code and VASP agreed within 0.05 eV on a centre and 1 point on a share nine times in ten, but another choice of orbitals often changes a share by 10 to 60% of itself, and typically moves a centre by 0.1 eV, or by 0.3 for an early metal's d and 0.7 for a metal's p."}, "notes": ["Our DFT code projects the states on free atoms' orbitals, made orthogonal by Löwdin's method, and our own script averages over energy, so counts and shares are approximate.", "A shell's centre is the mean energy of the middle 80% of its filled states, over all its element's atoms, and its marks are the means around their 10% and 90% points. Its count includes its share of the bonds, so a formally empty shell has one too.", "Energies are from the valence-band top, and states are counted down to −17 eV. A shell may have gaps between its marks, so its centre is a mean and needn't be a level. Weight in a distant band can pull a mark far out, and the centre too.", "The shares of the highest filled and the lowest empty state are means over any states that are degenerate with them. Those within 0.3 eV can differ, since a flatter band nearby can outweigh that state.", "The rest of the states lies in shells that aren't named, such as most elements' outer s, or in no orbital, as between the atoms.", "These states are calculated without spin–orbit coupling, which would split Sb 5p and Se 4p.", "The remaining notes are on the crystal's structure and ground state.", "Without spin–orbit coupling, a narrow gap in r²SCAN+rVV10 of a compound of Sb, Te, Hg or Tl can be too wide as well as too narrow."], "structure": {"cell": {"a": 3.913, "b": 11.407, "c": 11.611}, "sites": [["Sb", "2a", 0, 0.0885, 0], ["Sb", "2a", 0, 0.2937, 0.3222], ["Sb", "2b", 0.5, 0.2098, 0.6225], ["Sb", "2b", 0.5, 0.4212, 0.9395], ["Se", "2a", 0, 0.049, 0.6869], ["Se", "2a", 0, 0.3815, 0.5285], ["Se", "2b", 0.5, 0.1233, 0.4152], ["S", "2a", 0, 0.3099, 0.8472], ["S", "2b", 0.5, 0.1968, 0.0932], ["S", "2b", 0.5, 0.4454, 0.2651]], "relaxed_in": "r²SCAN+rVV10", "starting_structure": "a calculated one from the Materials Project"}, "values": {"filled_shells": {"Sb 5s": {"electrons_per_atom": 1.9, "centre_eV": -8.21, "lower_mark_eV": -13.0, "upper_mark_eV": -1.2}, "Sb 5p": {"electrons_per_atom": 2.4, "centre_eV": null, "lower_mark_eV": null, "upper_mark_eV": -1.5}, "Se 4p": {"electrons_per_atom": 4.5, "centre_eV": -2.46, "lower_mark_eV": -6.0, "upper_mark_eV": -0.6}, "S 3p": {"electrons_per_atom": 4.6, "centre_eV": -2.69, "lower_mark_eV": -6.0, "upper_mark_eV": -0.7}}, "shares_within_0.3_eV_of_the_valence_band_top_percent": {"Se 4p": 42, "S 3p": 32, "Sb 5s": 15, "Sb 5p": 7, "the rest": 3}, "shares_within_0.3_eV_of_the_conduction_band_bottom_percent": {"Sb 5p": 61, "S 3p": 10, "Se 4p": 8, "Sb 5s": 3, "the rest": 18}, "shares_of_the_highest_filled_state_percent": {"S 3p": 38, "Se 4p": 37, "Sb 5s": 17, "Sb 5p": 5, "the rest": 3}, "shares_of_the_lowest_empty_state_percent": {"Sb 5p": 61, "S 3p": 13, "Sb 5s": 4, "Se 4p": 2, "the rest": 20}}, "ground_state": {"method": "r²SCAN+rVV10", "program": "our DFT code", "energy_above_hull_meV_per_atom": 7, "magnetic_order": "none"}, "notes_on_the_results": {"notes": ["Part of Sb 5p lies far down, among the s bands, which pull its lower mark down to −11.6 eV, and can pull its centre too, which comes out at −4.18 eV, so neither is given as a value."]}, "run_times": {"this_property": ["Our DFT code, r²SCAN+rVV10 single point with density of states (20 atoms, 63 k-points, 350-point k-mesh for the density of states): 95 s on 16 vCPUs (AMD EPYC)."]}}